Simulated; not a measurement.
{"formula": "CsRbSe2", "space_group": "P-62m", "property": "effective masses", "method": {"name": "r²SCAN+rVV10 without spin–orbit coupling or phonons, as the bare bands' conductivity masses, averaged over each edge's carriers at 300 K", "program": "The DFT code and BoltzTraP2 26.3.1", "known_error": "We have no test on bands as narrow as its holes', whose masses depend strongly on the functional, and whose real carriers often hop as small polarons, while in our tests the electrons' masses of 12 semiconductors were 8% off HSE06's."}, "notes": ["A carrier's mass is the harmonic mean over directions.", "The distance to the next band is the least at one k-point, among the states within 0.1 eV of the edge.", "Values are capped at 50 mₑ. A heavier mass is only rough, and the interpolation's noise can make it far too light.", "The remaining notes are on the crystal's structure and ground state.", "The gap in r²SCAN+rVV10 is typically 20 to 30% too narrow, by our tests."], "caution": "Some of these results are doubtful; see the notes after them.", "structure": {"cell": {"a": 9.441, "c": 6.386}, "sites": [["Cs", "3f", 0.3571, 0, 0], ["Rb", "3g", 0.6881, 0, 0.5], ["Se", "2e", 0, 0, 0.1887], ["Se", "4h", "1/3", "2/3", 0.3118]], "relaxed_in": "r²SCAN+rVV10", "starting_structure": "a calculated one from the Open Quantum Materials Database"}, "values": {"electron_mass_mₑ": 0.49, "electron_masses_by_direction_mₑ": {"in the ab plane": 1.8, "along c": 0.2}, "electron_density_of_states_mass_mₑ": 0.83, "effective_density_of_conduction_states_at_300_K_per_cm3": 1.9e+19, "conduction_bottom_at": "A", "distance_to_the_next_conduction_band_eV": 0.02, "hole_mass_mₑ": 3.3, "hole_masses_by_direction_mₑ": {"in the ab plane": "over 50", "along c": 1.1}, "hole_density_of_states_mass_mₑ": 11, "effective_density_of_valence_states_at_300_K_per_cm3": 9.2e+20, "valence_top_at": "K", "distance_to_the_next_valence_band_eV": 0.0}, "ground_state": {"method": "r²SCAN+rVV10", "program": "dft", "energy_above_hull_meV_per_atom": 24, "magnetic_order": "none"}, "notes_on_the_results": {"notes": ["Holes, whose edge lies at K: 78 mₑ in the ab plane and 1.15 along c, with a harmonic mean of 3.34. Their density-of-states mass, with all bands and valleys, is 11.1 mₑ. At the edge's own wavevector, the next band lies 0.04 eV lower. Among the states within 0.1 eV of the edge, that vertical distance falls to zero.", "With spin–orbit coupling the valence top is at Γ, so the holes' masses may differ from these."]}, "run_times": {"this_property": ["r²SCAN+rVV10 single point with band energies, 2 runs (12 atoms, 36 k-points): 18 s (bands at 1 k-point) and 30 s (bands at 20 k-points) on 4 vCPUs (Intel Xeon).", "r²SCAN+rVV10 single point with band energies, 5 runs (12 atoms, 36 k-points): from 21 s (bands at 132 k-points) to 51 s (bands at 320 k-points) on 16 vCPUs, summing to 2.8 min.", "BoltzTraP2, band interpolation and Boltzmann transport (12 atoms, 9 bands, 468 irreducible k-points): 13 s on 4 vCPUs (AMD EPYC).", "Together these used 49 vCPU-minutes."]}}